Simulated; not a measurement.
{"formula": "La12Ni6P", "space_group": "Im-3", "property": "electric field gradients and quadrupole couplings", "method": {"name": "r²SCAN", "program": "our DFT code", "known_error": "In our tests on 74 crystals, 83 quadrupole couplings of various elements lay typically 10% from the measured ones, and within 25% four times in five, though small ones can be far off."}, "notes": ["The gradients are for atoms at rest. Vzz is the tensor's principal value of largest size. A coupling is the size of eQVzz/h, for the isotope's tabulated quadrupole moment Q (Stone, IAEA, INDC(NDS)-0833, 2021).", "The gradient at Ni is less sure than the known error says. In our repeats of gradients over 0.3 × 10²¹ V/m² that passed our other checks, our DFT code's and VASP's sizes differed by over a quarter at 17 of 48 sites of Ni and 12 of 44 of Ir, against 4% of all others."], "caution": "Some of these results are doubtful; see the notes after them.", "values": {"sites": {"La": {"Vzz_1e21_V_per_m2": -6.14, "asymmetry": 0.19, "Vzz_axis": "at 83° to its shortest bond (to Ni)", "isotope": "139La", "quadrupole_coupling_size_MHz": 30.6, "highest_NQR_line_MHz": 6.53}, "Ni": {"Vzz_1e21_V_per_m2": 7.06, "asymmetry": 0.39, "isotope": "61Ni", "quadrupole_coupling_size_MHz": 27.6, "highest_NQR_line_MHz": 14.2}, "P": {"Vzz_1e21_V_per_m2": 0.0}}}, "structure": {"cell": {"a": 10.118}, "sites": [["La", "24g", 0, 0.1794, 0.3089], ["Ni", "12e", 0.1268, 0, 0.5], ["P", "2a", 0, 0, 0]], "relaxed_in": "r²SCAN", "starting_structure": "a guess, made by putting other elements into a known structure and scaling its cell"}, "ground_state": {"method": "r²SCAN", "program": "our DFT code", "energy_above_hull_meV_per_atom": 82, "magnetic_order": "none"}, "notes_on_the_results": {"notes": ["At Ni, a coarser mesh of k-points may change the gradient by up to a quarter, or by 0.04 × 10²¹ V/m² where it is small."]}, "run_times": {"this_property": ["Our DFT code, r²SCAN single point with electric field gradients, 2 runs (19 atoms): 19 s (6×6×6 k-mesh) and 21 s (8×8×8 k-mesh) on 16 vCPUs (Intel Xeon)."]}}